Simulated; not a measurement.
{"formula": "SiS2", "space_group": "Ibam", "property": "core-level binding energy in X-ray photoemission", "of": {"line": "S 2p3/2"}, "method": {"name": "HSE06 without the valence electrons' spin–orbit coupling, with a core electron taken out of one atom in a supercell of 48 atoms, and the valence electrons relaxed (ΔSCF)", "program": "dft", "known_error": "In our tests without moments, this calculation in HSE06 missed 25 measured lines of B to Ti by 0.45 eV on average, mostly on the low side."}, "notes": ["The hole leaves the supercell charged. The DFT code adds 0.50 eV for its periodic images, with the electrons' permittivity of 3.4 to 4.8 that it gives in r²SCAN.", "Counted from the valence band's top, an energy tells as much of that top as of the atom's charge, and a spectrum that is counted from the Fermi level would lie higher.", "The energies are the calculation's own, with no measured line to set their scale. In the supercell, the DFT code's search for a lower state of the electrons was off. Satellites, vibrations and surfaces are left out.", "The remaining notes are on the crystal's structure and ground state.", "The crystal lies 7 meV per atom above another structure of this formula, one from the Materials Project in space group P2_1/c, whose strongest bonds, judged by their lengths, form layers.", "A real form can lie above another if it is made at high pressure or temperature. DFT can also misrank two forms, as r²SCAN puts rutile above anatase, and hcp Co above bcc.", "The gap in r²SCAN+rVV10 is typically 20 to 30% too narrow, by our tests."], "values": {"binding_energy_from_the_valence_band_top_eV": 160.78, "counted_from": "the valence band's top"}, "structure": {"cell": {"a": 5.537, "b": 9.543, "c": 5.524}, "sites": [["Si", "4a", 0, 0, 0.25], ["S", "8j", 0.211, 0.1184, 0]], "relaxed_in": "r²SCAN+rVV10", "starting_structure": "a measured one from the Crystallography Open Database"}, "ground_state": {"method": "r²SCAN+rVV10", "program": "dft", "energy_above_hull_meV_per_atom": 7, "magnetic_order": "none"}, "notes_on_the_results": {"notes": ["The same calculation in plain r²SCAN gives 163.29 eV. Part of that difference is the core's own, and alike in all of the element's crystals."]}, "run_times": {"this_property": ["HSE06 single point (6 atoms, 72 k-points): 9 s on 16 vCPUs (AMD EPYC).", "r²SCAN DFPT permittivity and Born charges with their ground state (6 atoms, 72 k-points, further k-points of its own for the field's response): 19 s on 4 vCPUs (Intel Xeon).", "pydefect, image-charge correction: 2 s on 4 vCPUs (Intel Xeon).", "HSE06 ΔSCF core-level binding energy from a ground state and a spin-polarised core-hole run (48 atoms, 9 k-points): 14 min on 32 vCPUs (AMD EPYC).", "r²SCAN+rVV10 single point (6 atoms, 72 k-points): 9 s on 4 vCPUs (Intel Xeon).", "r²SCAN single point (6 atoms, 72 k-points): 12 s on 4 vCPUs (Intel Xeon).", "r²SCAN ΔSCF core-level binding energy from a ground state and a spin-polarised core-hole run (48 atoms, 9 k-points): 52 s on 16 vCPUs (AMD EPYC).", "Together these used 8.0 vCPU-hours."]}}